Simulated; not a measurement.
{"formula": "Sr5Bi3Br", "space_group": "P6_3/mcm", "property": "electric field gradients and quadrupole couplings", "method": {"name": "r²SCAN+rVV10", "program": "dft", "known_error": "In our tests on 74 crystals, 83 quadrupole couplings of various elements lay typically 10% from the measured ones, and within 25% four times in five, though small ones can be far off."}, "notes": ["The gradients are for atoms at rest. Vzz is the tensor's principal value of largest size. A coupling is the size of eQVzz/h, for the isotope's tabulated quadrupole moment Q (Stone, IAEA, INDC(NDS)-0833, 2021, and for Bi arXiv:2503.19488). A site's number counts its element's sites in the structure's order. The gradients are calculated with harder PAW data than usual, which can change the gradients at elements other than Bi by about a tenth.", "Spin–orbit coupling is left out, which can move the gradients at and beside Bi. In our tests it moved some heavy elements' by next to nothing, and Bi's in Bi₂Se₃ by over half.", "The remaining notes are on the crystal's structure and ground state.", "Without spin–orbit coupling, the gap in r²SCAN+rVV10 of a compound of Pb, Bi or Po can be far wider than the real one, as it is in PbTe and Bi₂Te₃.", "With spin–orbit coupling a gap in r²SCAN+rVV10 is usually too narrow, so it needn't be nearer the real one than the gap without."], "structure": {"cell": {"a": 9.755, "c": 7.57}, "sites": [["Sr", "4d", "1/3", "2/3", 0], ["Sr", "6g", 0.2604, 0, 0.25], ["Bi", "6g", 0.6091, 0, 0.25], ["Br", "2b", 0, 0, 0]], "relaxed_in": "r²SCAN+rVV10", "starting_structure": "a guess, made by putting other elements into another crystal's structure, and relaxing or resizing it with learned potentials"}, "values": {"sites": {"Sr1": {"Vzz_1e21_V_per_m2": 1.39, "asymmetry": 0.0, "isotope": "87Sr", "quadrupole_coupling_size_MHz": 10.3, "highest_NQR_line_MHz": 1.71}, "Sr2": {"Vzz_1e21_V_per_m2": 4.03, "asymmetry": 0.6, "isotope": "87Sr", "quadrupole_coupling_size_MHz": 29.7, "highest_NQR_line_MHz": 4.8}, "Bi": {"Vzz_1e21_V_per_m2": -18.5, "asymmetry": 0.25, "Vzz_axis": "at right angles to c (towards a neighbouring Sr)", "isotope": "209Bi", "quadrupole_coupling_size_MHz": 189, "highest_NQR_line_MHz": 31.3}, "Br": {"Vzz_1e21_V_per_m2": 1.91, "asymmetry": 0.0, "isotope": "79Br", "quadrupole_coupling_size_MHz": 14.3, "highest_NQR_line_MHz": 7.13}}}, "ground_state": {"method": "r²SCAN+rVV10", "program": "dft", "energy_above_hull_meV_per_atom": 0, "magnetic_order": "none"}, "notes_on_the_results": {"notes": ["By Löwdin's projections, Bi's p orbital along the axis of Vzz holds 1.36 electrons, and the two across it 1.31 each on average. These counts move charge from anions to cations, so they compare only between sites with like neighbours, and to about 0.03 electron. In our tests an imbalance of under 0.2 electron followed the gradient poorly."]}, "run_times": {"this_property": ["r²SCAN+rVV10 single point with electric field gradients (18 atoms, 80 k-points, 800 eV cutoff): 2.5 min on 4 vCPUs (Intel Xeon).", "r²SCAN+rVV10 single point (18 atoms, 80 k-points): 50 s on 4 vCPUs (Intel Xeon).", "Together these used 13 vCPU-minutes."]}}